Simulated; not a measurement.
{"formula": "MnInAlS4", "space_group": "I-4", "property": "band gap and magnetic moments under pressure", "method": {"name": "r²SCAN, from cells of slightly less and more volume with the shape and atoms relaxed, at 0 K", "program": "dft", "known_error": "In our tests of r²SCAN on nine mostly stiff crystals without moments, the gap's dE/d ln V was on average 1.0 eV from the measured one and its dE/dP 7 meV per GPa, though a soft crystal's error per GPa can be many times that, and those tests say nothing of a magnet's slopes."}, "notes": ["The remaining notes are on the crystal's structure and ground state.", "r²SCAN can choose the wrong magnetic order, or give one to a crystal that really has none."], "caution": "Some of these results are doubtful; see the notes after them.", "structure": {"cell": {"a": 5.441, "c": 10.973}, "sites": [["Mn", "2a", 0, 0, 0], ["In", "2c", 0, 0.5, 0.25], ["Al", "2b", 0, 0, 0.5], ["S", "8g", 0.223, 0.2518, 0.6218]], "relaxed_in": "r²SCAN", "starting_structure": "a calculated one, made by putting other elements into a structure from the Materials Project or the Crystallography Open Database and relaxing it with the learned potential PET-OMat"}, "values": {"gap_slope_with_pressure_meV_per_GPa": 3.2, "gap_slope_with_log_volume_eV": -0.12, "least_direct_gap_slope_with_log_volume_eV": -0.12, "log_moment_slope_with_log_volume": 0.03, "hydrostatic_bulk_modulus_GPa": 39.2}, "ground_state": {"method": "r²SCAN", "program": "dft", "energy_above_hull_meV_per_atom": 24, "band_gap_eV": 2.51, "magnetic_order": "antiferromagnetic"}, "notes_on_the_results": {"notes": ["With 2% less and more volume (steps of 0.02 in ln V), and the shape and atoms relaxed, in the same magnetic order, the pressure changes by +0.82 and −0.75 GPa, which is a bulk modulus of 39.2 GPa. Each 1% of volume changes a by 0.34% and c by 0.32%.", "The r²SCAN gap changes by −1 meV when squeezed and by −6 meV when stretched, so dE/d ln V is −0.12 eV and dE/dP is 3.2 meV per GPa. The two sides differ, so that slope is rough.", "The gap stays direct, so the least direct gap has nearly the same slope.", "The integral of the spin density's size, which is 0.71 μB per atom, changes by −0.06% when squeezed and by +0.06% when stretched, so d ln m/d ln V is 0.03.", "A slope of under 1 eV in the volume is within the method's error, so even its sign is unsure.", "The remaining notes are on the crystal's structure and ground state.", "Without a U, the gap in r²SCAN of a compound with moments on an open d shell can be several times too narrow."]}, "run_times": {"this_property": ["r²SCAN relaxation in a fixed cell, 9 runs (14 atoms, 126 k-points, spin-polarised): from 27 s (1 step) to 82 s (5 steps) on 16 vCPUs, summing to 6.8 min.", "r²SCAN single point with band energies, 3 runs (14 atoms, 126 k-points, bands at 58 k-points, spin-polarised): 24 to 29 s each on 16 vCPUs (AMD EPYC), summing to 77 s.", "Together these used 2.2 vCPU-hours."]}}